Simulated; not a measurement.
{"material": "amorphous Si₉₀Ba₁₀ oxynitride with 55% N", "nominal_atomic_percent": {"Ba": 4.02, "N": 32.91, "O": 26.93, "Si": 36.14}, "how_its_cells_were_made": "The learned potential PET-MAD-S 1.6 cooled 6 melts of about 97 atoms (starting temperature 3700 to 4300 K) at 81 to 94 K/ps, with its pressure corrected to DFT's, to 45% of their starting temperature, and then to 300 K in a few ps. VASP, in r²SCAN+rVV10 without spin, then relaxed each glass's atoms and volume at 0 K. Springs kept the hot anions from pairing. So fast a quench leaves more disorder than a real glass has, and the composition may really crystallise or unmix.", "cell": "Number 5 of 6. One cell's values scatter about the glass's.", "atoms_in_the_cell": {"Ba": 4, "N": 32, "O": 26, "Si": 35}, "structure": {"method": "A learned potential's quench, last relaxed in r²SCAN+rVV10 by our DFT code.", "cubic_cell_side_angstrom": 10.812, "positions_angstrom": {"Ba": [[8.33, 2.22, 10.62], [7.65, 9.5, 1.88], [3.4, 0.1, 5.99], [1.44, 6.87, 6.07]], "N": [[1.93, 0.01, 10.44], [4.16, 7.29, 1.08], [4.62, 7.74, 3.5], [7.87, 5.75, 6.4], [0.13, 1.99, 0.52], [8.84, 5.27, 9.2], [4.05, 0.37, 9.31], [6.04, 9.62, 8.38], [3.57, 8.4, 9.22], [3.53, 5.1, 3.19], [4.33, 8.37, 6.36], [10.59, 2.07, 3.75], [9.94, 2.79, 6.21], [6.33, 4.44, 8.79], [4.21, 3.09, 7.87], [2.57, 2.93, 10.07], [8.15, 8.16, 10.03], [1.5, 2.35, 6.47], [4.01, 5.57, 9.77], [5.96, 7.14, 8.44], [5.27, 5.86, 5.29], [7.91, 1.86, 4.5], [1.05, 4.48, 4.53], [7.38, 3.25, 7.05], [1.15, 9.39, 4.52], [5.97, 3.69, 4.53], [0.54, 4.85, 10.57], [10.02, 7.14, 0.31], [10.51, 0.89, 8.44], [9.21, 10.21, 4.06], [0.88, 0.31, 2.13], [1.58, 3.37, 1.97]], "O": [[10.69, 8.93, 8.93], [7.9, 5.35, 3.84], [2.43, 9.0, 2.15], [1.88, 10.03, 7.87], [5.97, 5.63, 2.24], [8.51, 5.36, 1.22], [6.88, 7.91, 5.11], [3.86, 1.46, 1.07], [3.15, 0.29, 3.44], [10.05, 9.99, 0.29], [8.61, 1.06, 2.09], [3.5, 3.54, 5.35], [10.41, 9.83, 6.52], [5.54, 1.36, 3.13], [0.25, 6.18, 8.03], [8.22, 8.29, 7.37], [1.78, 7.19, 10.69], [1.16, 6.01, 2.18], [4.87, 9.95, 1.9], [10.72, 3.48, 8.6], [6.32, 1.58, 8.64], [7.18, 3.32, 2.2], [9.61, 7.8, 5.21], [2.38, 4.62, 7.76], [6.6, 0.18, 10.73], [6.72, 6.16, 10.7]], "Si": [[5.91, 3.0, 8.01], [3.35, 7.1, 10.38], [3.33, 4.13, 9.05], [4.54, 6.3, 2.46], [1.78, 4.72, 3.03], [4.84, 8.36, 7.97], [8.36, 2.54, 5.93], [5.79, 0.17, 9.36], [5.71, 5.84, 9.49], [0.47, 0.26, 0.48], [8.21, 7.46, 5.99], [1.73, 10.08, 3.14], [0.08, 2.24, 7.57], [3.98, 8.6, 2.17], [7.78, 4.84, 7.88], [4.34, 0.62, 2.35], [10.57, 5.06, 8.99], [0.59, 2.0, 2.26], [1.18, 3.36, 0.26], [3.13, 1.3, 10.43], [6.65, 2.5, 3.53], [9.81, 8.59, 10.23], [2.84, 3.36, 6.79], [6.85, 5.14, 5.1], [5.22, 7.59, 5.14], [7.21, 8.36, 8.64], [0.65, 6.3, 0.65], [9.19, 0.97, 3.59], [8.42, 6.35, 10.61], [4.47, 4.54, 4.53], [7.42, 4.95, 2.32], [0.42, 3.03, 5.06], [0.18, 10.2, 7.95], [2.79, 9.95, 9.25], [10.3, 9.38, 4.96]]}}, "density": {"method": "The volume that VASP's r²SCAN+rVV10 gave after the learned potential's quench.", "known_error": "It was 4% from the measured density (root mean square) in 45 oxide glasses and dense films.", "g_per_cm3": 3.15}, "thermal_conductivity": {"method": "Calculated by the harmonic theory of Allen and Feldman, in r²SCAN+rVV10 without spin, by our plane-wave PAW DFT code. That relaxed the cell's atoms again at its volume, to 0.003 eV/Å, and found its force constants by perturbation theory, at 500 eV and Γ. They were interpolated to 4×4×4 wavevectors, with the long-ranged forces of the Born charges. A mode's diffusivity sums its couplings to the others by the heat flux, and we gave that sum's delta function a Gaussian's standard deviation of 1.7 meV, which is four spacings of the lower half of the modes. The modes have Bose–Einstein statistics, and the structure is frozen at every temperature. Anharmonicity, the long free paths of sound waves, any electrons' heat and a film's interfaces are left out.", "known_error": "It usually reads low, and it failed its check on films. For about 55 bulk oxide glasses at room temperature, it gave a median 0.8 of the measured value, and 0.65 to 1.1 for eight in ten. About a quarter of those were measured as diffusivities, which we multiplied by our own heat capacities. For 19 oxide and nitride films the median was 0.8 too, but that range was 0.5 to 1.6, and it predicted the changes between one laboratory's films no better than assuming none. In–Zn and In–Ga–Zn oxides read 0.45 to 0.75, and no oxide of Hf or Zr could be checked. Other temperatures are nearly unchecked, and the cold values can be much lower still, as Si₃N₄'s was at 100 K.", "at_300_k_w_per_m_k": 0.994, "along_x_y_and_z_at_300_k_w_per_m_k": [0.975, 0.995, 1.01], "by_temperature_w_per_m_k": {"100 K": 0.39, "150 K": 0.608, "200 K": 0.774, "250 K": 0.899, "300 K": 0.994, "400 K": 1.12, "500 K": 1.2, "600 K": 1.26}}, "dielectric_response": {"method": "Perturbation theory in r²SCAN+rVV10 by our DFT code, on a shifted 2×2×2 mesh, with the ions' part from the harmonic modes at Γ. One soft mode can dominate that part in a cell.", "known_error": "These weren't themselves checked against measurements. In 356 oxide cells both constants were a median 2% above those of a method in VASP, whose static constant erred by about 25% against measured oxides. That one was 1.6 to 1.8 times too high for five of nine films with much La or Zr, and only 0.4 to 0.6 of the four highest measured constants, those of Nb₂O₅, SrTa₂O₆, LaLuO₃ and a bismuth borate.", "electronic_dielectric_constant": 3.25, "static_dielectric_constant": 7.46, "mean_born_charges_e": {"Ba": 2.71, "N": -2.26, "O": -1.92, "Si": 3.18}}, "run_times": ["r²SCAN+rVV10 relaxation, perturbation theory with a field and Allen–Feldman sums in our DFT code (97 atoms): 339 s on 16 vCPUs (AMD EPYC)."]}